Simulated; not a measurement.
{"formula": "ScIrSn2", "space_group": "Cmcm", "property": "Mössbauer parameters", "of": {"nucleus": "119Sn"}, "method": {"name": "r²SCAN", "program": "dft", "known_error": "In our tests its isomer shifts missed 27 measured ones by 0.12 mm/s on average, and its splittings were typically a quarter off, and too large for tin(II)."}, "notes": ["The parameters are for atoms at rest. Velocities are for the γ ray of 23.87 keV. The splitting has the sign of eQVzz, for the excited level's tabulated quadrupole moment Q of −132 mb (Stone, IAEA, INDC(NDS)-0833, 2021).", "The isomer shift is against CaSnO₃ or SnO₂, from the density at the nucleus by a straight line that is fitted to the measured shifts of 27 sites. How well it ranks similar crystals hasn't been tested.", "Spin–orbit coupling is left out, which can move the gradients at and beside Ir and Sn. In our tests it moved some heavy elements' by next to nothing, and Bi's in Bi₂Se₃ by over half.", "The remaining notes are on the crystal's structure and ground state.", "r²SCAN puts grey tin, the reference for Sn, about 0.1 eV per atom too far below white tin, the metal (against the real difference in Mehl et al., arXiv:2010.07168). So a metal's formation energy can be about 0.1 eV too high for each Sn atom, as our fit to measured intermetallics also finds, with a wide scatter. That changes its energy above the hull only where elemental Sn is a competing phase."], "structure": {"cell": {"a": 4.183, "b": 10.216, "c": 7.643}, "sites": [["Sc", "4c", 0, 0.0712, 0.25], ["Ir", "4c", 0, 0.785, 0.25], ["Sn", "8f", 0, 0.3632, 0.0445]], "relaxed_in": "r²SCAN", "starting_structure": "a guess, made by putting other elements into a known structure and scaling its cell"}, "values": {"sites": {"Sn": {"isomer_shift_mm_per_s": 1.57, "quadrupole_splitting_mm_per_s": -0.97, "Vzz_1e21_V_per_m2": 11.6, "asymmetry": 0.23, "Vzz_axis": "along b"}}}, "ground_state": {"method": "r²SCAN", "program": "dft", "energy_above_hull_meV_per_atom": 84, "magnetic_order": "none"}, "notes_on_the_results": {"notes": ["By Löwdin's projections, Sn's valence shell holds 1.35 s and 2.92 p electrons, of which the p orbital along the axis of Vzz holds 0.86 electrons, and the two across it 1.03 each on average. These counts move charge from anions to cations, so they compare only between sites with like neighbours, and to about 0.03 electron. In our tests an imbalance of under 0.2 electron followed the gradient poorly. In a few test crystals an s electron was worth about +3.6 mm/s of shift, and a p electron −0.4."]}, "run_times": {"this_property": ["r²SCAN single point with electric field gradients, 2 runs (8 atoms): 14 s (1,344 k-points) and 18 s (2,520 k-points) on 16 vCPUs (AMD EPYC).", "r²SCAN single point (8 atoms, 540 k-points): 36 s on 4 vCPUs (AMD EPYC).", "Together these used 11 vCPU-minutes."]}}